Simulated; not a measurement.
{"formula": "Cu2ZnSiTe2S2", "space_group": "Fmm2", "property": "Raman spectrum", "method": {"name": "harmonic modes at Γ, from force constants, Born charges and Raman tensors by perturbation theory in r²SCAN, with Placzek's formula for a powder's areas at 532 nm and 300 K, off resonance", "program": "The DFT code, with our own scripts for the modes, their symmetries and their areas", "known_error": "In our tests on 40 insulators, half of 110 measured Raman lines were met within 1.4%, and nine in ten within 7%."}, "notes": ["Strongest means of largest area. Widths aren't calculated, and a narrow line may stand taller.", "Only a few kinds of bond are examined in naming a mode's motion, so it may also stretch others.", "The values leave out spin–orbit coupling.", "The remaining notes are on the crystal's structure and ground state.", "r²SCAN puts Cu's and Ag's filled d levels too high, so such a compound's gap is typically 0.6 to 1.1 eV too narrow, and can close."], "caution": "Some of these results are doubtful; see the notes after them.", "values": {"lines_allowed_by_symmetry": 21, "strongest_line_cm-1": null, "strongest_line_percent_of_area": null, "strongest_line_efficiency_1e-9_per_cm_per_sr": null, "total_efficiency_1e-9_per_cm_per_sr": null, "lines": [{"frequency_cm-1": 60, "symmetry": "B1", "area_percent_of_strongest": null, "kinetic_energy_and_motion": "Zn 59%"}, {"frequency_cm-1": 64, "symmetry": "B2", "area_percent_of_strongest": null, "kinetic_energy_and_motion": "Cu 44%, Te 32%, Zn 16%"}, {"frequency_cm-1": 76, "symmetry": "A2", "area_percent_of_strongest": null, "kinetic_energy_and_motion": "Cu 69%, Te 29%"}, {"frequency_cm-1": 94, "symmetry": "A1", "area_percent_of_strongest": null, "kinetic_energy_and_motion": "Te 47%, Zn 41%"}, {"frequency_cm-1": 95, "symmetry": "B2", "area_percent_of_strongest": null, "kinetic_energy_and_motion": "Cu 49%, Te 44%"}, {"frequency_cm-1": 111, "symmetry": "B1", "area_percent_of_strongest": null, "kinetic_energy_and_motion": "Cu 77%"}, {"frequency_cm-1": 148, "symmetry": "A1", "area_percent_of_strongest": null, "kinetic_energy_and_motion": "Cu 71%, Te 25%"}, {"frequency_cm-1": 153, "symmetry": "B2", "area_percent_of_strongest": null, "kinetic_energy_and_motion": "Cu 61%, Te 28%"}, {"frequency_cm-1": 155, "symmetry": "B1", "area_percent_of_strongest": null, "kinetic_energy_and_motion": "Cu 48%, S 19%, Zn 17%"}, {"frequency_cm-1": 168, "symmetry": "A2", "area_percent_of_strongest": null, "kinetic_energy_and_motion": "Te 70%, Cu 26%"}, {"frequency_cm-1": 173, "symmetry": "B1", "area_percent_of_strongest": null, "kinetic_energy_and_motion": "Te 31%, Cu 27%, S 24%"}, {"frequency_cm-1": 180, "symmetry": "A1", "area_percent_of_strongest": null, "kinetic_energy_and_motion": "Te 58%, Zn 38%"}, {"frequency_cm-1": 189, "symmetry": "B2", "area_percent_of_strongest": null, "kinetic_energy_and_motion": "Zn 62%, Te 36%"}, {"frequency_cm-1": 247, "symmetry": "A1", "area_percent_of_strongest": null, "kinetic_energy_and_motion": "S 69%, Te 18%"}, {"frequency_cm-1": 248, "symmetry": "B1", "area_percent_of_strongest": null, "kinetic_energy_and_motion": "S 82%"}, {"frequency_cm-1": 263, "symmetry": "B2", "area_percent_of_strongest": null, "kinetic_energy_and_motion": "S 77%, Cu 20%; stretches Cu–S"}, {"frequency_cm-1": 281, "symmetry": "A1", "area_percent_of_strongest": null, "kinetic_energy_and_motion": "S 82%"}, {"frequency_cm-1": 289, "symmetry": "A2", "area_percent_of_strongest": null, "kinetic_energy_and_motion": "S 94%; stretches Cu–S"}, {"frequency_cm-1": 363, "symmetry": "B2", "area_percent_of_strongest": null, "kinetic_energy_and_motion": "Si 89%"}, {"frequency_cm-1": 417, "symmetry": "B1", "area_percent_of_strongest": null, "kinetic_energy_and_motion": "Si 60%, S 40%; stretches Si–S"}, {"frequency_cm-1": 420, "symmetry": "A1", "area_percent_of_strongest": null, "kinetic_energy_and_motion": "Si 67%, S 30%; stretches Si–S"}], "optical_modes_by_where_symmetry_allows_them": {"Raman": "3A2", "Raman and infrared": "6A1 + 6B1 + 6B2"}, "mean_electronic_permittivity": 8.79}, "structure": {"cell": {"a": 7.853, "b": 8.047, "c": 11.154}, "sites": [["Cu", "8b", 0.25, 0.25, 0], ["Zn", "4a", 0, 0, 0.2111], ["Si", "4a", 0, 0, 0.7118], ["Te", "8c", 0, 0.2424, 0.852], ["S", "8d", 0.2293, 0, 0.5991]], "relaxed_in": "r²SCAN", "starting_structure": "a calculated one from the Open Quantum Materials Database"}, "ground_state": {"method": "r²SCAN", "program": "dft", "energy_above_hull_meV_per_atom": 81, "magnetic_order": "none"}, "notes_on_the_results": {"notes": ["In r²SCAN the least direct gap is only 0.42 eV, under our limit of 0.7 eV, below which a response of third order depends strongly on the gap, and may not be converged. So the lines' areas are unsettled, and nothing that rests on them counts as a value.", "By the unsettled areas, the line of largest area, at 281 cm⁻¹ and of symmetry A1, has an efficiency of 5916 × 10⁻⁹ per cm and steradian, and 35% of the area of all the transverse lines. Together, they have 16773 × 10⁻⁹ per cm and steradian.", "In the vibration at 281 cm⁻¹, with the largest move of an atom taken as 0.1 Å, the first-order changes of length include +0.05 Å for Si–S (2.20 Å long), −0.10 Å for Zn–S (2.47 Å long), +0.04 Å for Si–Te (2.50 Å long) and +0.02 Å for Zn–Te (2.60 Å long).", "With a least direct gap of only 0.42 eV in r²SCAN, the Raman strengths are rough, and in our test a gap of 1.2 eV gave ZnO the wrong strongest line. They grow fast as a gap narrows, so any error in the gap shows in them, and a laser of 2.33 eV that is near the real gap, or above it, gives other strengths, by resonance.", "Polar modes are given at their transverse frequencies, with only the Raman area that is scattered within about 15 cm⁻¹ of those. Their longitudinal and oblique waves scatter at other frequencies, up to 444 cm⁻¹, and are left out of the lines, the total and the shares.", "A separate calculation of its harmonic spectrum, by frozen waves, found no imaginary mode at its own wavevectors."]}, "run_times": {"this_property": ["r²SCAN DFPT Γ-point phonons, permittivity and Born charges with their ground state (8 atoms, 245 k-points, further k-points of its own for the field's response): 1.8 min on 16 vCPUs (Intel Xeon).", "r²SCAN DFPT Raman tensors and χ⁽²⁾ with their ground state (8 atoms, 4×4×4 k-mesh, 8×8×8 k-mesh for the density and further k-points of its own for the field's response): 15 min on 16 vCPUs (Intel Xeon).", "Together these used 4.3 vCPU-hours."]}}